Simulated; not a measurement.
{"material": "amorphous In₂₈Zn₂₈Ga₂₆Al₁₈ oxide", "family": "amorphous oxide semiconductors", "design": {"base": "In", "second": "Ga", "second_percent": 26, "third": "Zn", "third_percent": 28, "fourth": "Al", "fourth_percent": 18}, "nominal_atomic_percent": {"Al": 7.63, "Ga": 11.02, "In": 11.86, "O": 57.63, "Zn": 11.86}, "method": "One cell of this glass, which learned potentials quenched from the melt and DFT then relaxed. One cell's values scatter about the glass's. Springs kept the hot anions from pairing. So fast a quench leaves more disorder than a real glass has, and the composition may really crystallise or unmix. VASP then calculated the cells in r²SCAN+rVV10 at one k-point, without spin. A cell counts as relaxed if no force is over 0.15 eV/Å. A learned potential proposes how the ions follow a strain or a field, and directions in which it slides are pinned. That can leave one cell's modulus a fifth too high. The moduli are Voigt's averages, an upper bound. Neighbours are counted within 1.32 times the cation's usual distance to its three nearest anions, and their means are over the cations. The mean bond length averages each kind of bond's median. The formation energy is from the elements' crystals and molecules, whose runs had their own cutoff and k-meshes, with no correction. The electrons' responses are plain r²SCAN's. ε∞ is from our DFT code, by perturbation theory on a 3×3×3 mesh, with the cells as VASP had relaxed them. The ions' part of κ is VASP's, with Born charges from a finite field at one k-point. The spectrum is VASP's, of independent electrons on a 3×3×3 mesh, with the empty bands raised by HSE06's shift. Tauc's line is fitted where α is 30,000 to 200,000 per cm, and no gap is given where it ends well below the cells' lowest transitions. The index is at 633 nm, from our DFT code's ε∞, with that spectrum's dispersion.", "check_against_measurements": {"summary": "Against measurements on dense films and bulk glasses of oxides and oxynitrides, this method's mean error, and its root-mean-square error in a change, were: density 1% low and 5% (45 cases); Young's modulus 18% low and 21% (29 cases); index 1% high and 3% (34 cases); dielectric constant κ 3% low and 37% (76 cases); Tauc gap 13% low and 23% (31 cases, and 1 with no value). Over amorphous materials of all sorts, they were 1% high and 2% for 50 bond lengths, and 1% high and 13% for 53 coordination numbers. No formation energy or thermal conductivity was compared. Those cases had ε∞ from VASP's finite field at one k-point, so the index and κ with our DFT code's ε∞ haven't been compared with measurements.", "properties": {"density": {"bar": "met", "least_change_taken_as_resolved": "12%"}, "Young's modulus": {"bar": "missed, with an error in a change of 21% (23% among films), against a bar of 11% and 64% for predicting no change", "least_change_taken_as_resolved": "26%"}, "refractive index": {"bar": "missed, with an error in a change of 4.1% among films, against a bar of 3.5% and 19% for predicting no change", "least_change_taken_as_resolved": "7%"}, "dielectric constant κ": {"bar": "missed, with an error in a change of 37% (45% among films), against a bar of 15% and 90% for predicting no change", "least_change_taken_as_resolved": "57%"}, "mean bond length": {"bar": "missed, with an error in a change of 2.7% among films, against a bar of 2% and 22% for predicting no change", "least_change_taken_as_resolved": "4%"}, "mean coordination number": {"bar": "missed, with an error in a change of 13% (15% among films), against a bar of 10% and 69% for predicting no change", "least_change_taken_as_resolved": "17%"}}}, "atoms_in_the_cell": {"Al": 7, "Ga": 11, "In": 12, "O": 57, "Zn": 12}, "density_g_per_cm3": 5.627, "youngs_modulus_gpa": 124.125, "mean_coordination": 4.833, "mean_bond_length_angstrom": 1.997, "formation_energy_ev_per_atom": -2.034, "static_dielectric_constant": 13.229, "refractive_index": 2.023, "bulk_modulus_gpa": 111.678, "shear_modulus_gpa": 47.205, "electronic_dielectric_constant": 3.923, "hse06_gap_between_levels_at_gamma_ev": 2.606, "failures": [], "structure_from_the_learned_potential": {"cubic_cell_side_angstrom": 10.63, "positions_angstrom": {"Al": [[6.866, 10.097, 7.811], [8.178, 7.133, 7.171], [8.108, 7.826, 2.766], [8.387, 2.183, 4.363], [8.848, 2.01, 7.017], [5.308, 3.518, 0.904], [4.793, 3.631, 3.604]], "Ga": [[6.395, 0.74, 0.044], [6.511, 8.666, 0.3], [0.374, 6.773, 2.669], [5.836, 1.601, 5.864], [0.657, 0.531, 5.806], [10.326, 10.624, 2.941], [1.229, 2.313, 8.481], [9.068, 5.33, 4.861], [3.233, 3.119, 6.097], [0.584, 9.457, 0.315], [2.619, 10.206, 8.365]], "In": [[8.592, 3.622, 9.588], [0.453, 5.18, 7.354], [1.21, 3.51, 3.805], [9.335, 7.11, 10.08], [0.806, 4.752, 0.393], [0.801, 8.066, 5.962], [8.267, 4.803, 1.942], [8.132, 9.71, 5.061], [3.248, 7.854, 0.098], [2.616, 1.431, 0.526], [6.072, 5.624, 9.374], [3.85, 7.724, 7.045]], "O": [[6.849, 8.389, 3.991], [2.07, 6.496, 6.687], [1.172, 5.079, 2.467], [8.122, 8.151, 0.962], [2.988, 1.349, 8.762], [5.393, 7.212, 0.063], [1.408, 2.871, 10.242], [7.69, 6.952, 8.847], [7.888, 1.692, 10.391], [4.827, 2.916, 7.021], [2.129, 3.785, 7.607], [4.503, 4.184, 9.965], [10.335, 8.832, 9.478], [7.071, 0.816, 4.412], [2.352, 9.401, 6.655], [9.596, 3.581, 0.807], [0.047, 4.592, 5.353], [7.491, 2.649, 6.037], [1.843, 1.994, 5.42], [8.484, 3.91, 3.812], [10.178, 5.28, 9.266], [4.722, 5.968, 7.787], [9.865, 6.174, 1.196], [9.364, 1.564, 3.008], [4.437, 7.364, 5.053], [3.961, 10.25, 3.276], [3.852, 7.771, 2.149], [7.677, 5.97, 5.937], [0.035, 0.325, 1.143], [3.721, 8.745, 8.839], [4.419, 4.564, 2.09], [2.263, 2.16, 2.455], [1.521, 7.42, 4.091], [8.29, 0.528, 7.766], [1.145, 10.408, 4.056], [2.188, 6.157, 10.099], [5.82, 2.589, 2.424], [6.968, 6.335, 2.613], [0.794, 0.593, 7.792], [4.492, 2.102, 4.642], [9.916, 6.955, 6.945], [9.971, 2.896, 8.049], [10.079, 9.646, 6.101], [7.507, 8.734, 6.857], [3.073, 4.254, 4.594], [2.282, 10.039, 10.458], [6.868, 4.403, 0.431], [9.151, 9.278, 3.265], [6.5, 9.866, 9.499], [6.16, 10.156, 1.411], [5.693, 4.607, 4.739], [9.365, 6.734, 3.668], [5.586, 0.154, 6.903], [1.089, 8.243, 1.608], [7.127, 4.152, 8.29], [9.696, 1.574, 5.533], [4.863, 1.813, 0.101]], "Zn": [[2.881, 1.024, 3.931], [4.969, 8.691, 3.652], [5.666, 0.72, 2.915], [6.337, 4.346, 6.538], [2.402, 8.907, 3.051], [9.244, 1.702, 1.096], [6.209, 6.435, 4.576], [2.893, 6.146, 4.772], [5.13, 6.304, 1.879], [4.548, 2.545, 8.865], [9.839, 10.036, 8.085], [3.216, 5.151, 8.796]]}}, "structure_relaxed_by_dft": {"cubic_cell_side_angstrom": 10.595, "positions_angstrom": {"Al": [[6.804, 10.069, 7.773], [8.124, 7.102, 7.152], [8.095, 7.858, 2.762], [8.466, 2.221, 4.377], [8.842, 1.992, 7.01], [5.271, 3.529, 0.882], [4.716, 3.626, 3.567]], "Ga": [[6.402, 0.753, 0.069], [6.482, 8.643, 0.291], [0.374, 6.722, 2.669], [5.868, 1.643, 5.802], [0.757, 0.388, 5.885], [10.365, 0.035, 2.967], [1.237, 2.298, 8.486], [9.031, 5.351, 4.877], [3.197, 3.093, 6.068], [0.578, 9.407, 0.315], [2.555, 10.171, 8.343]], "In": [[8.552, 3.616, 9.564], [0.433, 5.112, 7.334], [1.067, 3.358, 3.759], [9.3, 7.073, 10.06], [0.817, 4.735, 0.405], [0.766, 7.978, 5.916], [8.207, 4.806, 1.941], [8.112, 9.731, 5.071], [3.216, 7.839, 0.088], [2.648, 1.41, 0.542], [6.032, 5.61, 9.332], [3.832, 7.686, 6.969]], "O": [[6.842, 8.405, 4.001], [2.058, 6.461, 6.677], [1.129, 5.0, 2.486], [8.111, 8.161, 0.952], [2.996, 1.345, 8.726], [5.348, 7.201, 0.033], [1.396, 2.837, 10.255], [7.654, 6.925, 8.831], [7.916, 1.69, 10.423], [4.816, 2.898, 6.969], [2.124, 3.768, 7.59], [4.47, 4.181, 9.91], [10.319, 8.764, 9.431], [7.157, 0.885, 4.315], [2.223, 9.478, 6.574], [9.561, 3.611, 0.808], [0.01, 4.505, 5.349], [7.521, 2.673, 6.018], [1.849, 1.905, 5.452], [8.424, 3.937, 3.807], [10.144, 5.265, 9.245], [4.734, 5.931, 7.7], [9.807, 6.162, 1.222], [9.688, 1.782, 3.087], [4.387, 7.363, 4.994], [3.974, 10.228, 3.214], [3.84, 7.759, 2.127], [7.586, 5.956, 5.923], [0.049, 0.319, 1.144], [3.649, 8.687, 8.74], [4.348, 4.56, 2.054], [2.281, 2.095, 2.465], [1.524, 7.348, 4.074], [8.224, 0.541, 7.775], [1.198, 10.283, 4.06], [2.176, 6.133, 10.061], [5.815, 2.634, 2.392], [6.942, 6.367, 2.597], [0.75, 0.558, 7.902], [4.51, 2.078, 4.58], [9.843, 6.847, 6.869], [9.953, 2.905, 8.031], [10.025, 9.553, 6.123], [7.478, 8.708, 6.856], [2.984, 4.166, 4.537], [2.298, 9.984, 10.432], [6.827, 4.422, 0.42], [9.105, 9.349, 3.241], [6.414, 9.859, 9.455], [6.164, 10.123, 1.431], [5.59, 4.624, 4.708], [9.335, 6.783, 3.703], [5.589, 0.132, 6.758], [1.1, 8.177, 1.585], [7.071, 4.11, 8.269], [9.698, 1.473, 5.567], [4.86, 1.819, 0.095]], "Zn": [[2.893, 0.976, 3.969], [4.986, 8.687, 3.591], [5.659, 0.768, 2.906], [6.254, 4.38, 6.518], [2.402, 8.856, 3.052], [9.325, 1.744, 1.125], [6.172, 6.439, 4.542], [2.888, 6.059, 4.704], [5.104, 6.286, 1.863], [4.55, 2.543, 8.815], [9.747, 9.978, 8.089], [3.191, 5.154, 8.727]]}}, "run_times": ["r²SCAN response to a field in our DFT code, 4 runs (99 to 104 atoms): 25 to 32 s each on one H100."]}